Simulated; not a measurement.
{"formula": "MgNiO3", "space_group": "R-3", "property": "shifts of the vibrations at Γ with pressure", "method": {"name": "harmonic modes at Γ, from force constants by perturbation theory in r²SCAN+U, in cells with 2% less and more volume, with the shape and atoms relaxed", "program": "The DFT code, with our own scripts for the modes and their slopes", "known_error": "In our tests on 14 insulators without moments, half of 62 measured slopes, all under 10 cm⁻¹ per GPa, were met within 0.4, and nine in ten within 1.1."}, "notes": ["A Grüneisen parameter is −d ln ν/d ln V, and a slope is that times the frequency over the bulk modulus, both at zero pressure and 0 K.", "Polar modes are taken at their transverse frequencies.", "In our tests, two codes' Grüneisen parameters differed by up to 0.15 for lines above 170 cm⁻¹, and mostly by up to 0.4 for those from 90 to 150, and none under 90 was compared.", "The remaining notes are on the crystal's structure and ground state.", "In a compound of low-spin Fe, Co or Ni without moments, the gap in r²SCAN+U can be too wide as well as too narrow."], "structure": {"cell": {"a": 4.879, "c": 13.52}, "sites": [["Mg", "6c", 0, 0, 0.1393], ["Ni", "6c", 0, 0, 0.3396], ["O", "18f", 0.0182, 0.3778, 0.923]], "relaxed_in": "r²SCAN+U (U = 2.4 eV on Ni)", "starting_structure": "a guess, made by putting other elements into another crystal's structure, and relaxing or resizing it with learned potentials"}, "values": {"highest_mode_slope_cm-1_per_GPa": 4.2, "highest_mode_gruneisen_parameter": 1.14, "least_gruneisen_parameter_of_modes_from_50_cm-1": 0.64, "modes": [{"frequency_cm-1": 281, "symmetry": "Ag", "allowed_in": "Raman", "gruneisen_parameter": 1.48, "slope_cm-1_per_GPa": 2.2, "kinetic_energy_and_motion": "Mg 77%"}, {"frequency_cm-1": 311, "symmetry": "Au", "allowed_in": "infrared", "gruneisen_parameter": 1.67, "slope_cm-1_per_GPa": 2.8, "kinetic_energy_and_motion": "Mg 57%, O 41%; stretches Mg–O"}, {"frequency_cm-1": 313, "symmetry": "Eg", "allowed_in": "Raman", "gruneisen_parameter": 1.02, "slope_cm-1_per_GPa": 1.7, "kinetic_energy_and_motion": "O 77%, Mg 23%"}, {"frequency_cm-1": 316, "symmetry": "Eu", "allowed_in": "infrared", "gruneisen_parameter": 1.76, "slope_cm-1_per_GPa": 3.0, "kinetic_energy_and_motion": "Mg 73%, Ni 19%; stretches Mg–O"}, {"frequency_cm-1": 345, "symmetry": "Ag", "allowed_in": "Raman", "gruneisen_parameter": 0.64, "slope_cm-1_per_GPa": 1.2, "kinetic_energy_and_motion": "Ni 72%, Mg 16%"}, {"frequency_cm-1": 364, "symmetry": "Eg", "allowed_in": "Raman", "gruneisen_parameter": 0.85, "slope_cm-1_per_GPa": 1.7, "kinetic_energy_and_motion": "Mg 45%, Ni 34%, O 21%"}, {"frequency_cm-1": 410, "symmetry": "Eu", "allowed_in": "infrared", "gruneisen_parameter": 1.15, "slope_cm-1_per_GPa": 2.5, "kinetic_energy_and_motion": "O 95%"}, {"frequency_cm-1": 416, "symmetry": "Au", "allowed_in": "infrared", "gruneisen_parameter": 1.56, "slope_cm-1_per_GPa": 3.5, "kinetic_energy_and_motion": "O 61%, Mg 25%; stretches Mg–O"}, {"frequency_cm-1": 430, "symmetry": "Eg", "allowed_in": "Raman", "gruneisen_parameter": 1.24, "slope_cm-1_per_GPa": 2.9, "kinetic_energy_and_motion": "Ni 53%, Mg 28%, O 19%"}, {"frequency_cm-1": 453, "symmetry": "Ag", "allowed_in": "Raman", "gruneisen_parameter": 1.19, "slope_cm-1_per_GPa": 2.9, "kinetic_energy_and_motion": "O 92%; stretches Mg–O"}, {"frequency_cm-1": 541, "symmetry": "Eg", "allowed_in": "Raman", "gruneisen_parameter": 1.31, "slope_cm-1_per_GPa": 3.8, "kinetic_energy_and_motion": "O 91%; stretches Ni–O"}, {"frequency_cm-1": 574, "symmetry": "Eu", "allowed_in": "infrared", "gruneisen_parameter": 1.46, "slope_cm-1_per_GPa": 4.5, "kinetic_energy_and_motion": "O 76%, Ni 23%; stretches Ni–O"}, {"frequency_cm-1": 579, "symmetry": "Ag", "allowed_in": "Raman", "gruneisen_parameter": 1.49, "slope_cm-1_per_GPa": 4.6, "kinetic_energy_and_motion": "O 89%; stretches Ni–O"}, {"frequency_cm-1": 603, "symmetry": "Au", "allowed_in": "infrared", "gruneisen_parameter": 1.24, "slope_cm-1_per_GPa": 4.0, "kinetic_energy_and_motion": "O 100%; stretches Ni–O"}, {"frequency_cm-1": 640, "symmetry": "Eu", "allowed_in": "infrared", "gruneisen_parameter": 1.29, "slope_cm-1_per_GPa": 4.5, "kinetic_energy_and_motion": "O 85%; stretches Mg–O and Ni–O"}, {"frequency_cm-1": 652, "symmetry": "Au", "allowed_in": "infrared", "gruneisen_parameter": 1.12, "slope_cm-1_per_GPa": 4.0, "kinetic_energy_and_motion": "O 62%, Ni 38%; stretches Ni–O"}, {"frequency_cm-1": 663, "symmetry": "Eg", "allowed_in": "Raman", "gruneisen_parameter": 1.44, "slope_cm-1_per_GPa": 5.2, "kinetic_energy_and_motion": "O 92%; stretches Ni–O and Mg–O"}, {"frequency_cm-1": 692, "symmetry": "Ag", "allowed_in": "Raman", "gruneisen_parameter": 1.14, "slope_cm-1_per_GPa": 4.2, "kinetic_energy_and_motion": "O 98%; stretches Ni–O and Mg–O"}], "bulk_modulus_GPa": 186, "percent_change_of_axes_for_1_percent_of_volume": {"a": 0.29, "c": 0.42}}, "ground_state": {"method": "r²SCAN+U", "program": "dft", "energy_above_hull_meV_per_atom": 78, "magnetic_order": "none"}, "notes_on_the_results": {"notes": ["A separate calculation of its harmonic spectrum, by frozen waves, found no imaginary mode at its own wavevectors."]}, "run_times": {"this_property": ["r²SCAN+U relaxation in a fixed cell, 5 runs (10 atoms, 432 k-points): from 7 s (1 step) to 10 s (3 steps) on 16 vCPUs (AMD EPYC), summing to 43 s.", "r²SCAN+U DFPT Γ-point phonons with their ground state, 3 runs (10 atoms, 196 k-points): 12 to 49 s each on 16 vCPUs, summing to 82 s.", "Together these used 33 vCPU-minutes."]}}